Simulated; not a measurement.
{"formula": "K2IrOs3O12", "space_group": "C2", "property": "Mössbauer parameters", "of": {"nucleus": "193Ir"}, "method": {"name": "r²SCAN", "program": "dft", "known_error": "These runs use the DFT code's usual PAW data, as the ground state did."}, "notes": ["The hyperfine field rests on the calculated magnetic order, leaves out its orbital and dipolar parts, which can be as large, and isn't given as a value. It has hardly been tested at this nucleus, and may be several times off.", "Spin–orbit coupling is left out, which can move the gradients at and beside Ir and Os. In our tests it moved some heavy elements' by next to nothing, and Bi's in Bi₂Se₃ by over half.", "The gradients are those of the magnetic state, whose order, uneven filling of the orbitals or slight distortion can give a site a gradient or an asymmetry that the structure's symmetry forbids.", "The remaining notes are on the crystal's structure and ground state.", "Without a U, r²SCAN can turn an insulating oxide or halide with moments into a metal.", "The magnetic orders were compared without spin–orbit coupling, which is strong on Os, and can change which is lowest.", "r²SCAN can give a metal moments that are too large, or that the real one lacks, and can choose the wrong order."], "structure": {"cell": {"a": 12.228, "b": 7.186, "c": 7.1, "beta": 124.63}, "sites": [["K", "4c", 0.1241, 0, 0.3719], ["Ir", "2a", 0, 0.4519, 0], ["Os", "2b", 0, 0.4501, 0.5], ["Os", "4c", 0.2497, 0.7024, 0.0021], ["O", "4c", 0.0714, 0.4463, 0.3266], ["O", "4c", 0.1214, 0.2504, 0.6792], ["O", "4c", 0.1244, 0.6331, 0.6925], ["O", "4c", 0.1267, 0.2511, 0.0683], ["O", "4c", 0.129, 0.6459, 0.0738], ["O", "4c", 0.1854, 0.9497, 0.9348]], "relaxed_in": "r²SCAN", "starting_structure": "a calculated one from the Alexandria database"}, "values": {"sites": {"Ir": {"isomer_shift_mm_per_s": -0.79, "quadrupole_splitting_mm_per_s": -2.18, "Vzz_1e21_V_per_m2": -14.1, "asymmetry": 0.09, "Vzz_axis": "at 58° to its shortest bond (to O)", "contact_hyperfine_field_T": null}}}, "ground_state": {"method": "r²SCAN", "program": "dft", "energy_above_hull_meV_per_atom": 39, "magnetic_order": "antiferromagnetic"}, "notes_on_the_results": {"notes": ["The parameters are for atoms at rest. Velocities are for the γ ray of 73 keV. The splitting has the sign of eQVzz, for the ground level's tabulated quadrupole moment Q of +751 mb (Stone, IAEA, INDC(NDS)-0833, 2021).", "At Ir the calculation gives a contact hyperfine field of size 1.1 T.", "By Löwdin's projections in the DFT code, Ir's d orbitals hold 6.92 electrons, and dxy + dx²−y² − (dxz + dyz)/2 − dz² is −0.24, with z along the axis of Vzz. These counts move charge from anions to cations, so they compare only between sites with like neighbours, and to about 0.03 electron. A positive imbalance makes Vzz more positive, but uneven p orbitals, which aren't counted, often outweigh it.", "The isomer shift is against Ir metal, from the density at the nucleus by a straight line that is fitted to the measured shifts of 7 sites. So few sites make the known error itself unsure, and five of them are complex ions, which we calculated in salts of our own choice.", "The remaining notes are on the crystal's structure and ground state.", "The crystal's relaxation began in space group R-3m with 18 atoms in the primitive cell, and didn't keep that symmetry.", "Against the structure on which the magnetic orders were first compared, the lowest one's relaxation shifts atoms by up to 0.34 Å."]}, "run_times": {"this_property": ["r²SCAN single point with electric field gradients (36 atoms, 200 k-points, spin-polarised): 2.1 min on 16 vCPUs (Intel Xeon).", "r²SCAN single point with electric field gradients on a coarser k-mesh as a check (36 atoms, 96 k-points, spin-polarised): 2.7 min on 16 vCPUs (Intel Xeon).", "r²SCAN single point (36 atoms, 216 k-points, spin-polarised): 13 min on 16 vCPUs (Intel Xeon).", "Together these used 4.8 vCPU-hours."]}}